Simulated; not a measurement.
{"formula": "KZnF3", "space_group": "Pm-3m", "property": "electric field gradients and quadrupole couplings", "method": {"name": "r²SCAN", "program": "dft", "known_error": "In our tests on 74 crystals, 83 quadrupole couplings of various elements lay typically 10% from the measured ones, and within 25% four times in five, though small ones can be far off."}, "notes": ["The gradients are for atoms at rest. Vzz is the tensor's principal value of largest size.", "The remaining notes are on the crystal's structure and ground state.", "The gap of a halide in r²SCAN is typically 25 to 35% too narrow, by our tests."], "values": {"sites": {"K": {"Vzz_1e21_V_per_m2": 0.0}, "Zn": {"Vzz_1e21_V_per_m2": 0.0}, "F": {"Vzz_1e21_V_per_m2": 9.29, "asymmetry": 0.0, "Vzz_axis": "along ⟨100⟩ (towards a neighbouring Zn)"}}}, "structure": {"cell": {"a": 4.046}, "sites": [["K", "1a", 0, 0, 0], ["Zn", "1b", 0.5, 0.5, 0.5], ["F", "3c", 0, 0.5, 0.5]], "relaxed_in": "r²SCAN", "starting_structure": "a measured one from the Crystallography Open Database"}, "ground_state": {"method": "r²SCAN", "program": "dft", "energy_above_hull_meV_per_atom": 0, "magnetic_order": "none"}, "notes_on_the_results": {"notes": ["Among the atoms of F, Vzz lies along 3 different directions.", "By Löwdin's projections, F's p orbital along the axis of Vzz holds 1.87 electrons, and the two across it 1.97 each on average. These counts move charge from anions to cations, so they compare only between sites with like neighbours, and to about 0.03 electron. In our tests an imbalance of under 0.2 electron followed the gradient poorly."]}, "run_times": {"this_property": ["r²SCAN single point with electric field gradients (5 atoms, 9×9×9 k-mesh): 3 s on 4 vCPUs (AMD EPYC).", "r²SCAN single point (5 atoms, 9×9×9 k-mesh): 3 s on 4 vCPUs (AMD EPYC).", "Together these used 24 vCPU-seconds."]}}